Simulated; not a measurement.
{"formula": "LiYCu2P2", "space_group": "P-3m1", "property": "orbital make-up of the electronic states", "method": {"name": "r²SCAN, with Löwdin's projections of the states", "program": "our DFT code", "known_error": "In our tests on 61 crystals, our DFT code and VASP agreed within 0.05 eV on a centre and 1 point on a share nine times in ten, but another choice of orbitals often changes a share by 10 to 60% of itself, and typically moves a centre by 0.1 eV, or by 0.3 for an early metal's d and 0.7 for a metal's p."}, "notes": ["Our DFT code projects the states on free atoms' orbitals, made orthogonal by Löwdin's method, and our own script averages over energy, so counts and shares are approximate.", "A shell's centre is the mean energy of the middle 80% of its filled states, over all its element's atoms, and its marks are the means around their 10% and 90% points. Its count includes its share of the bonds, so a formally empty shell has one too.", "Energies are from the Fermi level, and states are counted down to −12 eV, or −17 for Y 4d and P 3p. A shell may have gaps between its marks, so its centre is a mean and needn't be a level. Weight in a distant band can pull a mark far out, and the centre too.", "Densities of states are of both spins, and are converged to about 5%, except beside narrow peaks and in dips. Those at the Fermi level are averaged over about 0.1 eV, so beside a steep edge they take in its tail.", "The rest of the states lies in shells that aren't named, such as most elements' outer s, or in no orbital, as between the atoms. Most metals' empty p shells aren't projected on, so their neighbours' counts and shares take in part of that weight.", "The d shell of Y is wide enough to take in part of the neighbours' states, so its weight in the filled states and at the Fermi level can be too high."], "structure": {"cell": {"a": 3.964, "c": 6.599}, "sites": [["Li", "1a", 0, 0, 0], ["Y", "1b", 0, 0, 0.5], ["Cu", "2d", "1/3", "2/3", 0.1689], ["P", "2d", "1/3", "2/3", 0.7634]], "relaxed_in": "r²SCAN", "starting_structure": "a calculated one from the Materials Project"}, "values": {"filled_shells": {"Y 4d": {"electrons_per_atom": 2.2, "centre_eV": null, "lower_mark_eV": null, "upper_mark_eV": -1.2}, "Cu 3d": {"electrons_per_atom": 9.7, "centre_eV": -3.74, "lower_mark_eV": -5.0, "upper_mark_eV": -2.3}, "P 3p": {"electrons_per_atom": 4.3, "centre_eV": -4.05, "lower_mark_eV": -6.3, "upper_mark_eV": -1.3}}, "states_at_the_fermi_level_per_eV_per_atom": 0.052, "mean_states_per_eV_per_atom_in_ranges_from_the_fermi_level": {"−1.5 to 0 eV": 0.25, "−0.3 to 0 eV": 0.049, "0 to 0.3 eV": 0.057, "0 to 1.5 eV": 0.2}, "shares_at_the_fermi_level_percent": {"Y 4d": 37, "P 3p": 35, "Cu 3d": 16, "the rest": 12}, "states_at_the_fermi_level_per_eV_per_atom_of_its_element": {"Y 4d": 0.12, "Cu 3d": 0.025, "P 3p": 0.055}}, "ground_state": {"method": "r²SCAN", "program": "our DFT code", "energy_above_hull_meV_per_atom": 0, "magnetic_order": "none"}, "notes_on_the_results": {"notes": ["Part of Y 4d lies far down, among the s bands, which pull its lower mark down to −9.7 eV, and can pull its centre too, which comes out at −3.75 eV, so neither is given as a value.", "Within 1.5 eV of the Fermi level the density of states, per eV and atom and averaged over about 0.1 eV, is highest (0.55) at the lower end of that range. Within 1.5 eV of the Fermi level it is lowest (0.046) at −0.10 eV."]}, "run_times": {"this_property": ["Our DFT code, r²SCAN single point with density of states (6 atoms, 600 k-points, 3,610-point k-mesh for the density of states): 12 s on 16 vCPUs (AMD EPYC)."]}}